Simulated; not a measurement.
{"series": "Core levels after adsorption of the dimethylaminosilanes on Ru(0001), with a quarter layer of O in hcp hollows (2×2)", "what_changes": "the number of amino groups", "about": "These values are gathered from the members' own records, and the series may have further members that aren't given here. A pair of members is compared in the methods that have both. The methods disagree on it if two put it in opposite orders, each by more than any stated margin, and it's otherwise too close to tell if one is within that margin. Signs are counted likewise. A percentage is null where the mean size is within the margin. Agreement between methods doesn't show that they're right.", "quantities": [{"quantity": "Si 2p3/2 binding energy from the Fermi level, in eV", "methods_and_checks": ["Plane-wave PAW DFT in VASP 6.6.1, as the difference of total energies with and without a core hole, corrected on a surface for the hole's periodic images. Each functional takes the same structure, which r²SCAN+rVV10 in our DFT code relaxed, mostly from a learned potential's proposal. Each element's binding energies are tied to one measured line, so the functionals' agreement on their size shows little, and it's their changes between members that test them. The runs have a frozen core, and on our test molecules r²SCAN's 2p shifts of Al, Si, P and S were on average 6 to 7% larger than all-electron PySCF's, by up to 0.6 eV, and some metals' were off by as large a share or more. A small shift whose initial- and final-state parts nearly cancel can be off by a larger one. A member with unlike atoms of an element gives the sort that its note names. Unless the quantity names an element, that atom can be of another element from one member to the next, as the one that binds comes first. Outside metals each face has its own zero, its vacuum level, so a change of binding energy between faces includes that of their potentials, and spectra wouldn't show it as it stands. Members can differ in their site and coverage, and their own records have the known errors."], "members": [{"member": "SiH3(NMe2)", "note": "2p3/2 of Si in SiH3(NMe2), bonded to 3 H and N; its sort is unchecked against measurements", "r²SCAN": 100.79, "RPBE": 100.81, "PBEsol": 100.68}, {"member": "SiH2(NMe2)2", "note": "2p3/2 of Si in SiH2(NMe2)2, bonded to 2 H and 2 N, and to O and Ru of the surface; its sort is unchecked against measurements", "r²SCAN": 100.43, "RPBE": 100.44, "PBEsol": 100.41}, {"member": "SiH(NMe2)3", "note": "2p3/2 of Si in SiH(NMe2)3, bonded to H and 3 N; its sort is unchecked against measurements", "r²SCAN": 101.4, "RPBE": 101.35, "PBEsol": 101.3}], "agreement": {"margin": 0.1, "all methods": {"on_each_member's_sign": {"agree": 3, "disagree": 0}, "on_each_pair's_order": {"agree": 3, "disagree": 0}}, "RPBE against r²SCAN": {"on_each_member's_sign": {"agree": 3, "disagree": 0}, "on_each_pair's_order": {"agree": 3, "disagree": 0}, "mean_difference": -0.00667, "mean_absolute_difference_as_percent_of_the_mean_size": 0.0, "mean_absolute_difference_in_changes_between_members_as_percent_of_their_mean_size": 7.2}, "PBEsol against r²SCAN": {"on_each_member's_sign": {"agree": 3, "disagree": 0}, "on_each_pair's_order": {"agree": 3, "disagree": 0}, "mean_difference": -0.0767, "mean_absolute_difference_as_percent_of_the_mean_size": 0.1, "mean_absolute_difference_in_changes_between_members_as_percent_of_their_mean_size": 9.3}}}, {"quantity": "shift of the named atom's line from the free molecule's, in eV", "methods_and_checks": ["Plane-wave PAW DFT in VASP 6.6.1, as the difference of total energies with and without a core hole, corrected on a surface for the hole's periodic images. Each functional takes the same structure, which r²SCAN+rVV10 in our DFT code relaxed, mostly from a learned potential's proposal. Each element's binding energies are tied to one measured line, so the functionals' agreement on their size shows little, and it's their changes between members that test them. The runs have a frozen core, and on our test molecules r²SCAN's 2p shifts of Al, Si, P and S were on average 6 to 7% larger than all-electron PySCF's, by up to 0.6 eV, and some metals' were off by as large a share or more. A small shift whose initial- and final-state parts nearly cancel can be off by a larger one. A member with unlike atoms of an element gives the sort that its note names. Unless the quantity names an element, that atom can be of another element from one member to the next, as the one that binds comes first. Outside metals each face has its own zero, its vacuum level, so a change of binding energy between faces includes that of their potentials, and spectra wouldn't show it as it stands. Members can differ in their site and coverage, and their own records have the known errors."], "members": [{"member": "SiH3(NMe2)", "note": "2p3/2 of Si in SiH3(NMe2), bonded to 3 H and N; counted from free SiH3(NMe2)'s Si bonded to 3 H and N; its sort is unchecked against measurements", "r²SCAN": -0.7, "RPBE": -0.83, "PBEsol": -0.7}, {"member": "SiH2(NMe2)2", "note": "2p3/2 of Si in SiH2(NMe2)2, bonded to 2 H and 2 N, and to O and Ru of the surface; counted from free SiH2(NMe2)2's Si bonded to 2 H and 2 N; its sort is unchecked against measurements", "r²SCAN": -0.7, "RPBE": -0.8, "PBEsol": -0.57}, {"member": "SiH(NMe2)3", "note": "2p3/2 of Si in SiH(NMe2)3, bonded to H and 3 N; counted from free SiH(NMe2)3's Si bonded to H and 3 N; its sort is unchecked against measurements", "r²SCAN": 0.45, "RPBE": 0.3, "PBEsol": 0.52}], "agreement": {"margin": 0.1, "all methods": {"on_each_member's_sign": {"agree": 3, "disagree": 0}, "on_each_pair's_order": {"agree": 2, "disagree": 0, "too_close_to_tell": 1}}, "RPBE against r²SCAN": {"on_each_member's_sign": {"agree": 3, "disagree": 0}, "on_each_pair's_order": {"agree": 2, "disagree": 0, "too_close_to_tell": 1}, "mean_difference": -0.127, "mean_absolute_difference_as_percent_of_the_mean_size": 20.5, "mean_absolute_difference_in_changes_between_members_as_percent_of_their_mean_size": 4.3}, "PBEsol against r²SCAN": {"on_each_member's_sign": {"agree": 3, "disagree": 0}, "on_each_pair's_order": {"agree": 2, "disagree": 0, "too_close_to_tell": 1}, "mean_difference": 0.0667, "mean_absolute_difference_as_percent_of_the_mean_size": 10.8, "mean_absolute_difference_in_changes_between_members_as_percent_of_their_mean_size": 11.3}}}, {"quantity": "N 1s binding energy from the Fermi level, in eV", "methods_and_checks": ["Plane-wave PAW DFT in VASP 6.6.1, as the difference of total energies with and without a core hole, corrected on a surface for the hole's periodic images. Each functional takes the same structure, which r²SCAN+rVV10 in our DFT code relaxed, mostly from a learned potential's proposal. Each element's binding energies are tied to one measured line, so the functionals' agreement on their size shows little, and it's their changes between members that test them. The runs have a frozen core, and on our test molecules r²SCAN's 2p shifts of Al, Si, P and S were on average 6 to 7% larger than all-electron PySCF's, by up to 0.6 eV, and some metals' were off by as large a share or more. A small shift whose initial- and final-state parts nearly cancel can be off by a larger one. A member with unlike atoms of an element gives the sort that its note names. Unless the quantity names an element, that atom can be of another element from one member to the next, as the one that binds comes first. Outside metals each face has its own zero, its vacuum level, so a change of binding energy between faces includes that of their potentials, and spectra wouldn't show it as it stands. Members can differ in their site and coverage, and their own records have the known errors."], "members": [{"member": "SiH3(NMe2)", "note": "1s of N in SiH3(NMe2), bonded to 2 C and Si, and to Ru of the surface; its sort is unchecked against measurements", "r²SCAN": 399.07, "RPBE": 399.12, "PBEsol": 399.2}, {"member": "SiH2(NMe2)2", "note": "1s of N in SiH2(NMe2)2, bonded to 2 C and Si, and to Ru of the surface; its sort is unchecked against measurements", "r²SCAN": 398.01, "RPBE": 398.11, "PBEsol": 398.26}, {"member": "SiH(NMe2)3", "note": "1s of N in SiH(NMe2)3, bonded to 2 C and Si; its sort is unchecked against measurements", "r²SCAN": 398.99, "RPBE": 399.0, "PBEsol": 399.08}], "agreement": {"margin": 0.1, "all methods": {"on_each_member's_sign": {"agree": 3, "disagree": 0}, "on_each_pair's_order": {"agree": 2, "disagree": 0, "too_close_to_tell": 1}}, "RPBE against r²SCAN": {"on_each_member's_sign": {"agree": 3, "disagree": 0}, "on_each_pair's_order": {"agree": 2, "disagree": 0, "too_close_to_tell": 1}, "mean_difference": 0.0533, "mean_absolute_difference_as_percent_of_the_mean_size": 0.0, "mean_absolute_difference_in_changes_between_members_as_percent_of_their_mean_size": 8.5}, "PBEsol against r²SCAN": {"on_each_member's_sign": {"agree": 3, "disagree": 0}, "on_each_pair's_order": {"agree": 2, "disagree": 0, "too_close_to_tell": 1}, "mean_difference": 0.157, "mean_absolute_difference_as_percent_of_the_mean_size": 0.0, "mean_absolute_difference_in_changes_between_members_as_percent_of_their_mean_size": 15.1}}}, {"quantity": "C 1s binding energy from the Fermi level, in eV", "methods_and_checks": ["Plane-wave PAW DFT in VASP 6.6.1, as the difference of total energies with and without a core hole, corrected on a surface for the hole's periodic images. Each functional takes the same structure, which r²SCAN+rVV10 in our DFT code relaxed, mostly from a learned potential's proposal. Each element's binding energies are tied to one measured line, so the functionals' agreement on their size shows little, and it's their changes between members that test them. The runs have a frozen core, and on our test molecules r²SCAN's 2p shifts of Al, Si, P and S were on average 6 to 7% larger than all-electron PySCF's, by up to 0.6 eV, and some metals' were off by as large a share or more. A small shift whose initial- and final-state parts nearly cancel can be off by a larger one. A member with unlike atoms of an element gives the sort that its note names. Unless the quantity names an element, that atom can be of another element from one member to the next, as the one that binds comes first. Outside metals each face has its own zero, its vacuum level, so a change of binding energy between faces includes that of their potentials, and spectra wouldn't show it as it stands. Members can differ in their site and coverage, and their own records have the known errors."], "members": [{"member": "SiH3(NMe2)", "note": "1s of C in SiH3(NMe2), bonded to 3 H and N; its sort is unchecked against measurements", "r²SCAN": 285.35, "RPBE": 285.36, "PBEsol": 285.26}, {"member": "SiH2(NMe2)2", "note": "1s of C in SiH2(NMe2)2, bonded to 3 H and N; the mean of 3 at 284.76 and 1 at 285.11 in r²SCAN; its sort is unchecked against measurements", "r²SCAN": 284.84, "RPBE": 284.87, "PBEsol": 284.83}, {"member": "SiH(NMe2)3", "note": "1s of C in SiH(NMe2)3, bonded to 3 H and N; its own record has a doubt; its sort is unchecked against measurements. With a hole in every cell the work function is under 2 eV, so the species probably draws too many electrons.", "r²SCAN": 286.17, "RPBE": 286.22, "PBEsol": 286.11}], "agreement": {"margin": 0.1, "all methods": {"on_each_member's_sign": {"agree": 3, "disagree": 0}, "on_each_pair's_order": {"agree": 3, "disagree": 0}}, "RPBE against r²SCAN": {"on_each_member's_sign": {"agree": 3, "disagree": 0}, "on_each_pair's_order": {"agree": 3, "disagree": 0}, "mean_difference": 0.03, "mean_absolute_difference_as_percent_of_the_mean_size": 0.0, "mean_absolute_difference_in_changes_between_members_as_percent_of_their_mean_size": 3.0}, "PBEsol against r²SCAN": {"on_each_member's_sign": {"agree": 3, "disagree": 0}, "on_each_pair's_order": {"agree": 3, "disagree": 0}, "mean_difference": -0.0533, "mean_absolute_difference_as_percent_of_the_mean_size": 0.0, "mean_absolute_difference_in_changes_between_members_as_percent_of_their_mean_size": 6.0}}}, {"quantity": "shift from the substrate's own line, of a surface atom that the species has changed, in eV", "methods_and_checks": ["Plane-wave PAW DFT in VASP 6.6.1, as the difference of total energies with and without a core hole, corrected on a surface for the hole's periodic images. Each functional takes the same structure, which r²SCAN+rVV10 in our DFT code relaxed, mostly from a learned potential's proposal. Each element's binding energies are tied to one measured line, so the functionals' agreement on their size shows little, and it's their changes between members that test them. The runs have a frozen core, and on our test molecules r²SCAN's 2p shifts of Al, Si, P and S were on average 6 to 7% larger than all-electron PySCF's, by up to 0.6 eV, and some metals' were off by as large a share or more. A small shift whose initial- and final-state parts nearly cancel can be off by a larger one. A member with unlike atoms of an element gives the sort that its note names. Unless the quantity names an element, that atom can be of another element from one member to the next, as the one that binds comes first. Outside metals each face has its own zero, its vacuum level, so a change of binding energy between faces includes that of their potentials, and spectra wouldn't show it as it stands. Members can differ in their site and coverage, and their own records have the known errors."], "members": [{"member": "SiH3(NMe2)", "note": "3d5/2 of surface Ru bonded to 9 Ru, and to N of the species; its sort is unchecked against measurements", "r²SCAN": -0.38, "RPBE": -0.35, "PBEsol": -0.31}, {"member": "SiH2(NMe2)2", "note": "3d5/2 of surface Ru bonded to 9 Ru, and to N of the species; its sort is unchecked against measurements", "r²SCAN": -0.27, "RPBE": -0.26, "PBEsol": -0.23}, {"member": "SiH(NMe2)3", "note": "3d5/2 of surface Ru bonded to O, H and 9 Ru; its sort is unchecked against measurements", "r²SCAN": -0.05, "RPBE": -0.06, "PBEsol": -0.04}], "agreement": {"margin": 0.1, "all methods": {"on_each_member's_sign": {"agree": 2, "disagree": 0, "too_close_to_tell": 1}, "on_each_pair's_order": {"agree": 2, "disagree": 0, "too_close_to_tell": 1}}, "RPBE against r²SCAN": {"on_each_member's_sign": {"agree": 2, "disagree": 0, "too_close_to_tell": 1}, "on_each_pair's_order": {"agree": 2, "disagree": 0, "too_close_to_tell": 1}, "mean_difference": 0.01, "mean_absolute_difference_as_percent_of_the_mean_size": 7.1, "mean_absolute_difference_in_changes_between_members_as_percent_of_their_mean_size": 12.1}, "PBEsol against r²SCAN": {"on_each_member's_sign": {"agree": 2, "disagree": 0, "too_close_to_tell": 1}, "on_each_pair's_order": {"agree": 2, "disagree": 0, "too_close_to_tell": 1}, "mean_difference": 0.04, "mean_absolute_difference_as_percent_of_the_mean_size": 17.1, "mean_absolute_difference_in_changes_between_members_as_percent_of_their_mean_size": 18.2}}}]}